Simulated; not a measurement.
{"formula": "CrSn3(PO4)6", "space_group": "R3", "property": "band gap under pressure", "method": {"name": "r²SCAN, from cells of slightly less and more volume with the shape and atoms relaxed, at 0 K", "program": "dft", "known_error": "In our tests of r²SCAN on nine mostly stiff crystals without moments, the gap's dE/d ln V was on average 1.0 eV from the measured one and its dE/dP 7 meV per GPa, though a soft crystal's error per GPa can be many times that."}, "notes": ["The slopes leave out spin–orbit coupling, which can change them."], "caution": "Some of these results are doubtful; see the notes after them.", "structure": {"cell": {"a": 8.418, "c": 22.153}, "sites": [["Cr", "3a", 0, 0, -0.0013], ["Sn", "3a", 0, 0, 0.211], ["Sn", "3a", 0, 0, 0.5], ["Sn", "3a", 0, 0, 0.7169], ["P", "9b", 0.0029, 0.2835, 0.106], ["P", "9b", 0.0131, 0.7214, 0.6067], ["O", "9b", 0.0098, 0.8088, 0.6657], ["O", "9b", 0.0003, 0.179, 0.047], ["O", "9b", 0.0088, 0.8326, 0.9506], ["O", "9b", 0.0602, 0.84, 0.2629], ["O", "9b", 0.0841, 0.8565, 0.5542], ["O", "9b", 0.1526, 0.453, 0.4323], ["O", "9b", 0.1865, 0.446, 0.8244], ["O", "9b", 0.2012, 0.4357, 0.1155]], "relaxed_in": "r²SCAN", "starting_structure": "a calculated one from the Alexandria database"}, "values": {"gap_slope_with_pressure_meV_per_GPa": 17.2, "gap_slope_with_log_volume_eV": -1.05, "least_direct_gap_slope_with_log_volume_eV": -0.92, "hydrostatic_bulk_modulus_GPa": 60.7}, "ground_state": {"method": "r²SCAN", "program": "dft", "energy_above_hull_meV_per_atom": 68, "band_gap_eV": 0.91, "band_gap_with_spin_orbit_eV": 0.9, "magnetic_order": "none"}, "notes_on_the_results": {"notes": ["With 2% less and more volume (steps of 0.02 in ln V), and the shape and atoms relaxed, the pressure changes by +1.26 and −1.17 GPa, which is a bulk modulus of 60.7 GPa. Each 1% of volume changes a by 0.29% and c by 0.43%.", "The r²SCAN gap changes by +21 meV when squeezed and by −21 meV when stretched, so dE/d ln V is −1.05 eV and dE/dP is 17.2 meV per GPa.", "The least direct gap changes by +20 meV when squeezed and by −17 meV when stretched, so its dE/d ln V is −0.92 eV and its dE/dP is 15.1 meV per GPa.", "A slope of under 1 eV in the volume is within the method's error, so even its sign is unsure.", "The remaining notes are on the crystal's structure and ground state.", "At its size, the gap in r²SCAN is typically 20 to 40% too narrow, by our tests, and can be under half the real one."]}, "run_times": {"this_property": ["r²SCAN relaxation in a fixed cell, 5 runs (34 atoms, 98 k-points): from 27 s (2 steps) to 64 s (7 steps) on 16 vCPUs, summing to 3.6 min.", "r²SCAN single point with band energies, 3 runs (34 atoms, 4×4×4 k-mesh, bands at 32 k-points): 21 to 23 s each on 16 vCPUs (AMD EPYC), summing to 65 s.", "Together these used 74 vCPU-minutes."]}}